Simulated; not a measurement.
{"formula": "Ti2MnFePt2Ga2", "space_group": "P-4m2", "property": "magnetocrystalline anisotropy and orbital moments", "method": {"name": "r²SCAN with spin–orbit coupling, in the projected form, by second variation, summed by tetrahedra", "program": "dft", "known_error": "On 20 ferromagnetic metals in our tests, given their measured structures and orders, it had the measured easy direction for 16 and the anisotropy constant within a factor of two for 10, but another order can reverse its sign. r²SCAN has no unique form for spins that can tilt. On 60 random magnets with small cells, in the DFT code but with smearing, older PAW data and coarser k-meshes, the spin–orbit part in its multicollinear form, which we trust less, differed from the projected form's by a median of 21%, and had the other sign for 6. In the projected form, second variation came within 10% of self-consistent runs for 56 of the 58 of those that had both."}, "notes": ["In the calculated order, spins are parallel out to 4.27 Å, and opposed in all of the Fe–Mn pairs at 4.38 Å and in none of the Fe–Fe pairs at 6.04 Å. The real crystal's pattern can be another.", "With so heavy an element, second variation can be a third off a self-consistent result.", "The anisotropy is for 0 K, and includes the dipolar energy. We haven't tested the orbital moments against measurements.", "An element's sites are numbered as they come in the structure.", "The remaining notes are on the crystal's structure and ground state.", "r²SCAN puts the magnetic metals Cr, Fe and Co too low in energy beside many of their compounds, so one that has been made can seem unstable, most of all where that element is among its competing phases.", "r²SCAN can give a metal moments that are too large, or that the real one lacks, and can choose the wrong order."], "values": {"anisotropy_constant_MJ_per_m3": -2.36, "anisotropy_energy_meV_per_magnetic_atom": -0.85, "easy_plane_at_right_angles_to": "c", "direction_is_clear_of_the_k_point_error": true, "spin_magnetisation_T": 0.19, "orbital_moments_μB": {"spins along c": {"Ti": -0.006, "Mn": 0.048, "Fe": 0.021, "Pt1": 0.036}, "spins along a": {"Ti": 0.003, "Mn": 0.031, "Fe": 0.024, "Pt1": 0.017}}}, "structure": {"cell": {"a": 4.268, "c": 6.345}, "sites": [["Ti", "2g", 0, 0.5, 0.2612], ["Mn", "1a", 0, 0, 0], ["Fe", "1c", 0.5, 0.5, 0.5], ["Pt", "1b", 0.5, 0.5, 0], ["Pt", "1d", 0, 0, 0.5], ["Ga", "2g", 0, 0.5, 0.7441]], "relaxed_in": "r²SCAN", "starting_structure": "a calculated one from the Open Quantum Materials Database"}, "ground_state": {"method": "r²SCAN", "program": "dft", "energy_above_hull_meV_per_atom": 88, "magnetic_order": "ferrimagnetic"}, "notes_on_the_results": {"notes": ["Spin–orbit coupling is added to the collinear state by second variation. In r²SCAN the spin moments within atomic spheres are Ti 0.13, Mn 3.65, Fe −2.35, Pt1 0.12 μB. The magnetic atoms are taken to be those of Mn and Fe.", "The spins lie in the plane at right angles to c. Along c they cost 0.85 meV per magnetic atom more, so K = −2.36 MJ/m³, to within about 0.14 from the k-points and how they are summed.", "In meV per magnetic atom, the energy along a less that along c is made of −0.82 from spin–orbit coupling in second variation with smearing, +0.00 from removing the smearing and −0.03 from the dipolar fields between the atoms (without a sample's shape). Half the change in each element's spin–orbit energy is Ti −0.01, Mn +0.08, Fe +0.01, Pt −0.91, Ga +0.02. That splits what two elements cause together equally between them, and would add up to the first part if second order were exact.", "Orbital moments are means over a site's atoms, projected on orthogonalised (Löwdin) atomic orbitals, in second variation, and positive where parallel to the atom's spin.", "The anisotropy field 2|K|/M would be 31.6 T, but no field, magnetic hardness or energy product is given as a value where μ₀M is under 0.2 T.", "The dipolar part is summed over the spin density of the run without spin–orbit coupling. It leaves out each atom's field on itself, taking an atom to be all the points that lie nearest to it.", "In its projected form, r²SCAN sees the spin density only along the direction that is being tested, so a tilt of the spins away from that direction has no exchange field.", "The finest k-mesh has 3,456 points. The directions' energies are summed on it by tetrahedra, which have no smearing but converge more slowly with the k-mesh. The density, the spin and orbital moments and the elements' shares have a Gaussian smearing of 0.1 eV. The PAW data and the cutoff, of 627 eV, are the defaults of the DFT code."]}, "run_times": {"this_property": ["r²SCAN single point (8 atoms, 432 k-points, spin-polarised): 52 s on 4 vCPUs (Intel Xeon).", "NumPy and SciPy, dipolar sum over the spin density: 5 s on 4 vCPUs (Intel Xeon).", "r²SCAN single point with force-theorem magnetic anisotropy, continued from the converged state (8 atoms, 432 k-points, 3,456-point k-mesh for the non-self-consistent bands, spin-polarised): 6.6 min on 4 vCPUs (Intel Xeon).", "Together these used 30 vCPU-minutes."]}}